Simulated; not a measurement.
{"subject": "Diffusion of one Na adatom on Ni(111)", "series": ["Adatoms on Ni(111), in which the adatom changes", "Na adatoms on metals' close-packed faces, in which the substrate's metal changes"], "substrate": "The cell has Ni₆₄ and one adatom, in 10.05 × 10.05 Å at 60°, and is 22.0 Å high. It was cut from the fcc crystal (a = 3.554 Å in RPBE), with close-packed rows along x, and its lowest 32 atoms are held. In RPBE the slab's moments of over 0.3 μB are all parallel. The clean slab was relaxed in each semilocal method, also from one random shake, which found nothing lower by over 0.02 eV. No other reconstruction was tried, whatever the real face does.", "method": {"RPBE": "Plane-wave PAW in the DFT code, with a cutoff of 420 eV (the middle of a smooth one), 3 × 3 k-points centred on Γ, Gaussian smearing of 0.15 eV extrapolated to zero, and a dipole correction. Spin is collinear, with a free moment. Each site and saddle is converged to 0.03 eV/Å on DFT's own forces, and each saddle's DFT curvature along its path is negative or nearly zero, unless a doubt says otherwise. Forces had an SCF tolerance of 1e-6 eV an atom, which is looser than the default. Each energy had the default, and the program's search for lower electronic states. In a magnetic slab that search keeps the order of the slab's moments.", "r²SCAN+rVV10": "Converged in the same way at its own lattice constant (-2.5%), with a cutoff of 510 eV. Its points began at RPBE's, and it had no search of its own for other sites or paths.", "search": "The learned potential PET-OMat-S v1.0.0, corrected to this case's 12 RPBE points, proposed the structures. From 6 unlike places it found 2 sites and traced 1 path between sites, and 6 exchanges with one surface atom, of which DFT followed the lowest if it came within about 0.6 eV of the hops. Every energy here is DFT's, but which sites a saddle joins, and the stability of each point in other directions, rest on that corrected potential. An exchange that DFT didn't follow can still end far below the adatom's lowest site.", "left_out": "The energies have no zero-point or thermal part, and no spin–orbit coupling. The cell is neutral, and the surface has no defects but those named."}, "known_errors": ["Against 87 measured barriers on flat faces, mostly of metals, r²SCAN+rVV10's median error is 26% (0.08 eV), more often too high than too low, which misses our mark of 20%. Between cases that share an adatom or a substrate and differ by over 0.1 eV, it has the right order in 169 of 186 pairs, with a mean error of 47% of the mean difference. The measurements have errors too, and those of different laboratories sometimes differ severalfold. On the 67 that all three have, the median errors are 25% in r²SCAN+rVV10, 26% in PBEsol and 19% in RPBE.", "Against 26 measured adsorption energies of metal atoms, nearly all on metals, r²SCAN+rVV10's median error is 26% (0.53 eV; always guessing the measured median gives 15%), and it binds too strongly in 21. That misses our mark of 10%.", "A harder search from other starts, begun on another potential, was made for 24 random cases of this sort. It changed none of 31 barriers by over 0.03 eV, and 2 more had a value in only one of the searches. Rearranged structures are only met by chance, and it met one over 0.1 eV below the usual search's lowest in 1 of those cases. In one its lowest site was 1.6 eV (20%) higher.", "In 15 random cases on flat metals, two more layers with a finer k-mesh and more vacuum changed barriers by a mean of 0.01 eV (2% of their mean size) and at most 0.03 eV, and adsorption energies by a mean of 0.04 eV (1% or less of their mean size) and at most 0.14 eV. In 1 case the larger cell gave no barrier. In one more the two cells' lowest sites were unlike structures, 2.8 eV apart.", "In 11 random cases on flat metals, a wider cell changed barriers by a mean of 0.01 eV (3% of their mean size) and at most 0.07 eV, and adsorption energies by a mean of 0.04 eV (1% of their mean size) and at most 0.11 eV. In one more the two cells' lowest sites were unlike structures, 1.1 eV apart."], "meanings": "An adsorption energy is from the clean slab and the free atom, and is negative where the atom binds. A barrier for hopping is the highest saddle on the lowest route that was found from the adatom's lowest site to a copy of it, less that site's energy. A structure counts as rearranged, and not as a site, if an atom of the slab has left its place, or if the adatom lies over 2 Å below where it would touch the slab from above (by covalent radii).", "doubts": ["Some of these results are doubtful; see the notes after them."], "energies_eV": {"barrier for hopping, in the easiest direction": {"RPBE": 0.004, "r²SCAN+rVV10": 0.005}, "adsorption energy": {"RPBE": -2.023, "r²SCAN+rVV10": -2.38}}, "rates_per_second": {"about": "At 25, 100, 250 and 400 °C, for crossing one copy of that saddle from the site that its barrier counts from, by transition-state theory with no tunnelling or recrossing. The prefactors haven't been checked against measurements, and an error of 0.1 eV in a barrier changes a rate 49-fold at 25 °C and 5.6-fold at 400 °C.", "hopping, in the easiest direction": {"prefactor": "6.2e12, 7.8e12, 1.1e13, 1.4e13 (assumed to be kT/h, so these rates may be tenfold off or more)", "RPBE": "5.3e12, 6.9e12, 1.0e13, 1.3e13", "r²SCAN+rVV10": "5.1e12, 6.7e12, 9.8e12, 1.3e13"}}, "routes_in_RPBE": {"barrier for hopping, in the easiest direction": "Routes of this height span the whole plane. On the corrected potential one of them has 2 moves, of 1.5 and 1.3 Å, and advances by (-1.3, -2.2) Å."}, "sites_and_saddles_in_RPBE": {"lowest site": {"place": "0.2 Å from an hcp hollow (above an atom of the second layer)", "nearest_neighbours_A": "1 Ni at 2.86, 1 Ni at 2.87, 1 Ni at 3.01", "height_over_the_clean_slab's_outermost_atom_A": 2.5, "most_displaced_atom_of_the_slab": "Ni, by 0.03 Å", "adatom's_Bader_charge_e": 0.8, "adatom's_Hirshfeld_moment_muB_along_the_top_layer's": -0.03, "change_in_the_work_function_eV": -1.58, "atoms_around_the_adatom_A": "Na 0.00 0.00 0.00; Ni 0.19 -1.33 -2.52; Ni -1.08 0.86 -2.52; Ni 1.44 0.86 -2.50; Ni -2.32 -1.32 -2.48; Ni 2.69 -1.32 -2.48; Ni 0.19 3.03 -2.48"}, "saddle of the hop": {"energy_over_the_lowest_site_eV": 0.004, "place": "a bridge", "nearest_neighbours_A": "1 Ni at 2.82, 1 Ni at 2.83, 1 Ni at 3.25, 1 Ni at 3.34", "height_over_the_clean_slab's_outermost_atom_A": 2.49, "most_displaced_atom_of_the_slab": "Ni, by 0.04 Å", "adatom's_Bader_charge_e": 0.8, "adatom's_Hirshfeld_moment_muB_along_the_top_layer's": -0.03, "change_in_the_work_function_eV": -1.58, "adatom's_rough_share_of_the_motion_along_the_path": 1.0, "atoms_around_the_adatom_A": "Na 0.00 0.00 0.00; Ni -0.56 1.13 -2.53; Ni 0.71 -1.07 -2.52; Ni -1.81 -1.06 -2.48; Ni 1.95 1.11 -2.48; Ni -3.06 1.11 -2.48; Ni -0.56 -3.23 -2.48; Ni 0.70 3.29 -2.48; Ni 3.21 -1.06 -2.48"}, "other site 1": {"energy_over_the_lowest_site_eV": 0.0, "place": "0.2 Å from an fcc hollow (above no atom of the second layer)", "nearest_neighbours_A": "2 Ni at 2.86, 1 Ni at 3.00", "height_over_the_clean_slab's_outermost_atom_A": 2.49, "most_displaced_atom_of_the_slab": "Ni, by 0.03 Å", "adatom's_Bader_charge_e": 0.8, "adatom's_Hirshfeld_moment_muB_along_the_top_layer's": -0.03, "change_in_the_work_function_eV": -1.57, "atoms_around_the_adatom_A": "Na 0.00 0.00 0.00; Ni -1.26 -0.51 -2.51; Ni 1.27 -0.51 -2.51; Ni 0.00 1.67 -2.49; Ni 0.00 -2.67 -2.47; Ni -2.50 1.67 -2.47; Ni 2.51 1.67 -2.47"}}, "clean_surface": {"work_function_eV": {"RPBE": 4.86, "r²SCAN+rVV10": 4.98}, "top_layer's_d_band_centre_from_the_Fermi_level_eV": {"RPBE": {"Ni": -1.41}}, "largest_Hirshfeld_moment_of_an_atom_muB": {"RPBE": 0.71, "r²SCAN+rVV10": 0.84}}, "free_atom": {"moment_muB": {"RPBE": 1.0, "r²SCAN+rVV10": 1.0}}, "notes_on_the_results": {"doubts": ["A barrier this small isn't resolved, and says only that the surface is flat to within about 0.01 eV."]}, "run_times": ["r²SCAN+rVV10 relaxation of a bulk metal in the DFT code (1 atoms): 9 s on 8 vCPUs (AMD EPYC).", "r²SCAN+rVV10 relaxation of a clean slab (64 atoms): 390 s on 16 vCPUs (AMD EPYC).", "RPBE relaxation of a bulk metal in the DFT code (1 atoms): 8 s on 8 vCPUs (AMD EPYC).", "RPBE relaxation of a clean slab, 2 runs (64 atoms): 31 to 157 s each on 16 vCPUs (AMD EPYC).", "search for sites and paths on the learned potential PET-OMat-S v1.0.0 (65 atoms): 108 s on 8 vCPUs (Intel Xeon).", "RPBE single points that steer the search in the DFT code, 4 runs (65 atoms): 10 to 17 s each on one H100.", "search for sites and paths on the learned potential PET-OMat-S v1.0.0, corrected to the DFT points so far, 2 runs (65 atoms): 99 to 306 s each on 8 vCPUs (AMD EPYC, Intel Xeon).", "RPBE points that settle a minimum, and its search for lower states, in the DFT code, 2 runs (65 atoms): 27 to 28 s each on one H100.", "RPBE points that settle a saddle, and its search for lower states, in the DFT code (65 atoms): 32 s on one H100.", "RPBE single point of a clean slab, with the search for lower states, in the DFT code (64 atoms): 146 s on 16 vCPUs (AMD EPYC).", "RPBE states of a free atom in the DFT code (1 atoms): 10 s on 8 vCPUs (AMD EPYC).", "RPBE single points for the adatom's vibrations in the DFT code, 2 runs (65 atoms): 24 to 25 s each on one H100.", "r²SCAN+rVV10 single point of a clean slab, with the search for lower states, in the DFT code (64 atoms): 299 s on 16 vCPUs (AMD EPYC).", "r²SCAN+rVV10 states of a free atom in the DFT code (1 atoms): 128 s on 8 vCPUs (Intel Xeon).", "r²SCAN+rVV10 points that settle a minimum, and its search for lower states, in the DFT code, 2 runs (65 atoms): 32 to 37 s each on one H100.", "r²SCAN+rVV10 points that settle a saddle, and its search for lower states, in the DFT code (65 atoms): 44 s on one H100."]}